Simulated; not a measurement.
{"formula": "Sr3YTi2O9", "space_group": "P-3m1", "property": "relaxed structure and formation energy", "method": {"name": "r²SCAN", "program": "dft", "known_error": "On oxides and halides in our tests, it missed measured formation enthalpies by 0.07 eV per atom and volumes by 1% on average. Its competing phases and elements may have used any of our builds. Put on one zero, their energies agreed within 0.13 meV per atom in nine of ten, but about one magnetic run in fifty ended in another state."}, "notes": ["A learned potential took the relaxation's first steps, and DFT finished it. No distortion of lower symmetry was looked for, except any that an order of spins or orbitals brings, so the crystal may be unstable against one.", "The hull is built from a list of measured and predicted phases of these elements, in the same method. Most of those were relaxed by a learned potential and then loosely by DFT, which in a few left the potential's cell as it was.", "In our tests the cohesive energies of 22 transition metals missed by 0.4 eV per atom on average, and a compound carries its elements' errors in proportion.", "The states at the Fermi level are averaged over about 0.1 eV.", "A label such as Sr1 counts that element's sites, in the structure's order.", "Our list of phases has no other structure of this formula, so none was compared.", "r²SCAN can give a metal moments that are too large, or that the real one lacks, and can choose the wrong order."], "caution": "Some of these results are doubtful; see the notes after them.", "values": {"formation_energy_eV_per_atom": -3.26, "energy_above_hull_meV_per_atom": 104, "cohesive_energy_eV_per_atom": 6.22, "band_gap_eV": 0.0, "states_at_fermi_level_per_eV_per_atom": 0.3, "unenhanced_sommerfeld_coefficient_mJ_per_K2_per_mol_of_atoms": 0.7, "density_g_per_cm3": 4.86, "volume_Å3_per_atom": 13.46, "magnetic_order": "ferromagnetic", "kind_of_order_is_decided_in_this_method": false, "net_moment_μB_per_formula_unit": 1.0, "dimensions_of_bonding": 3, "is_polar": false, "nearest_neighbours_Å": {"Ti–O": 1.88, "Y–O": 2.19, "Sr–O": 2.69}, "neighbours": {"Sr1": "12 O (6 at 2.81 and 6 at 2.85 Å) [SrO₁₂ cuboctahedron]", "Sr2": "12 O (3 at 2.69, 6 at 2.85 and 3 at 3.23 Å) [SrO₁₂ cuboctahedron]", "Y": "6 O at 2.19 Å [YO₆ octahedron, angles 85 to 95°]", "Ti": "6 O (3 at 1.88 and 3 at 2.04 Å) [TiO₆ octahedron]", "O1": "2 Ti at 2.04 Å (180° apart) and 4 Sr (2 at 2.69 and 2 at 2.85 Å)", "O2": "1 Ti at 1.88 Å, 1 Y at 2.19 Å and 4 Sr (1 at 2.81, 2 at 2.85 and 1 at 3.23 Å)"}, "shortest_distances_of_other_pairs_Å": {"Sr–Ti": 3.34, "Sr–Y": 3.59, "Sr–Sr": 3.92}, "lowest_mixture_of_other_formulas": [{"formula": "Sr4Ti3O10", "space_group": "I4/mmm", "share_of_atoms": 0.567, "formation_energy_eV_per_atom": -3.413, "structure_is_from": "the Materials Project"}, {"formula": "Y2O3", "space_group": "Ia-3", "share_of_atoms": 0.167, "formation_energy_eV_per_atom": -3.871, "structure_is_from": "the Materials Project"}, {"formula": "SrTiO3", "space_group": "I4/mcm", "share_of_atoms": 0.167, "formation_energy_eV_per_atom": -3.454, "structure_is_from": "the Materials Project"}, {"formula": "SrO2", "space_group": "C2/c", "share_of_atoms": 0.1, "formation_energy_eV_per_atom": -2.097, "structure_is_from": "OQMD"}], "energy_above_that_mixture_meV_per_atom": 104}, "structure": {"cell": {"a": 5.701, "c": 7.176}, "sites": [["Sr", "1a", 0, 0, 0], ["Sr", "2d", "1/3", "2/3", 0.2968], ["Y", "1b", 0, 0, 0.5], ["Ti", "2d", "1/3", "2/3", 0.8311], ["O", "3e", 0.5, 0, 0], ["O", "6i", 0.1736, 0.8264, 0.6897]], "relaxed_in": "r²SCAN", "before_relaxation": {"source": "a calculated one from the Alexandria database", "space_group": "P-3m1", "cell": {"a": 5.749, "c": 7.286}, "sites": [["Sr", "1a", 0, 0, 0], ["Sr", "2d", "1/3", "2/3", 0.288], ["Y", "1b", 0, 0, 0.5], ["Ti", "2d", "1/3", "2/3", 0.8298], ["O", "3e", 0.5, 0, 0], ["O", "6i", 0.173, 0.827, 0.6909]]}}, "notes_on_the_results": {"notes": ["Through its 12 O, Sr1 shares faces with 6 Sr, 2 Y and 6 Ti, and corners with 12 Sr. Through its 12 O, Sr2 shares faces with 6 Sr, 3 Y and 5 Ti, and corners with 12 Sr. Through its 6 O, Y shares faces with 8 Sr, and corners with 6 Ti. Through its 6 O, Ti shares faces with 8 Sr, and corners with 3 Y and 3 Ti (Ti–O–Ti 180°).", "The formation energy is relative to fcc Sr (ferromagnetic in r²SCAN, unlike the real metal; the moments lower that metal by about 8 meV per Sr atom), hcp Y (ferromagnetic in r²SCAN, unlike the real metal; the moments lower that metal by about 40 meV per Y atom), ω-Ti (lower in r²SCAN than its usual form) and O₂ molecules.", "The SrO₂ in the mixture lies 9 meV per atom below a measured form, which is in space group I4/mmm (COD 1010114).", "The magnetic order is undecided, since the lowest states are too close to rank with confidence.", "Its Fermi level lies about 0.3 eV below a gap of about 3.0 eV, with 1 hole between them for every 15 atoms. The crystal's carriers and moments are those of holes in its anions' p bands. A functional without exact exchange spreads such holes too far, and so can a hybrid on the same symmetric structure. A real crystal would probably trap them, on single anions or in bonds between two, and not be a magnetic metal."]}, "run_times": {"relaxation_and_ground_state": ["The learned potential PET-MAD, first guess at the structure, which DFT may not use (15 atoms): 13 s on 4 vCPUs (AMD EPYC).", "r²SCAN single point, 5 runs (15 atoms): from 8 s (100 k-points, light settings) to 17 s (144 k-points, spin-polarised, light settings) on 4 vCPUs (AMD EPYC), summing to 64 s.", "r²SCAN single point, 10 runs (spin-polarised): from 11 s (30 atoms, 50 k-points, light settings) to 41 s (30 atoms, 72 k-points, light settings) on 16 vCPUs (AMD EPYC), summing to 3.7 min.", "r²SCAN relaxation (15 atoms, 243 k-points, spin-polarised, 6 steps): 14 s on 16 vCPUs (AMD EPYC).", "r²SCAN single point with band energies, 3 runs (15 atoms, 486 k-points, spin-polarised): from 13 s (bands at 11 k-points) to 22 s (bands at 131 k-points) on 16 vCPUs (AMD EPYC), summing to 50 s.", "Together these used 81 vCPU-minutes."]}}